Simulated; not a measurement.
{"formula": "Ni5PtAl6", "space_group": "Cmmm", "property": "plasma frequency and Fermi velocity", "method": {"name": "r²SCAN", "program": "The DFT code and BoltzTraP2 26.3.1", "known_error": "In our tests on 28 metals, its plasma frequencies missed the measured ones by 13% in the median and were mostly too high, most of all in the magnets Fe and FeSn, at 1.7 and 2.6 times the measured."}, "notes": ["BoltzTraP2 interpolated the bands from 1575 irreducible k-points. The sums over the Fermi surface are at 300 K, without spin–orbit coupling. The plasma frequency is Drude's, unscreened. All electrons are taken to have one mean free path λ, which isn't calculated. Correlations that make electrons heavier are left out."], "structure": {"cell": {"a": 4.098, "b": 12.3, "c": 5.819}, "sites": [["Ni", "2a", 0, 0, 0], ["Ni", "4i", 0, 0.3354, 0], ["Ni", "4j", 0, 0.3342, 0.5], ["Pt", "2d", 0, 0, 0.5], ["Al", "4l", 0, 0.5, 0.2382], ["Al", "8n", 0, 0.1714, 0.2448]], "relaxed_in": "r²SCAN", "starting_structure": "a calculated one from the Alexandria database"}, "values": {"plasma_frequency_eV": 6.18, "rms_fermi_velocity_1e5_m_per_s": 6.91, "resistivity_times_mean_free_path_1e-16_ohm_m2": 9.19, "lowest_plasma_frequency_eV": 6.05, "highest_plasma_frequency_eV": 6.26, "resistivity_times_mean_free_path_along_best_axis_1e-16_ohm_m2": 8.89, "resistivity_times_mean_free_path_along_worst_axis_1e-16_ohm_m2": 9.48}, "ground_state": {"method": "r²SCAN", "program": "dft", "energy_above_hull_meV_per_atom": 20, "magnetic_order": "none"}, "notes_on_the_results": {"notes": ["The plasma frequency is 6.26 eV along c, 6.22 along a and 6.05 along b, with a root mean square of 6.18. On their own k-mesh, these sums have 0.37 states per eV and atom at the Fermi level.", "The resistivity times λ is 8.89 × 10⁻¹⁶ Ω m² along c, 9.23 along a and 9.48 along b, with a harmonic mean of 9.19."]}, "run_times": {"this_property": ["r²SCAN single point with band energies, 8 runs (12 atoms, 320 k-points): from 9 s (bands at 99 k-points) to 18 s (bands at 787 k-points) on 16 vCPUs (AMD EPYC), summing to 1.9 min.", "BoltzTraP2, band interpolation and Boltzmann transport, 4 runs (12 atoms, 7 bands): from 8 s (99 irreducible k-points) to 21 s (1,575 irreducible k-points) on 4 vCPUs (AMD EPYC), summing to 47 s.", "Together these used 33 vCPU-minutes."]}}